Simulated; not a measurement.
{"formula": "Cs3Sr2US6", "space_group": "C2/m", "property": "magnetic ground state among collinear orders", "method": {"name": "r²SCAN+rVV10", "program": "dft", "known_error": "On compounds of Ce, Yb and the actinides in our tests, it told rightly whether a magnet has a net moment or is an antiferromagnet in 29 of 41, and gave moments to 30 of 43 that have no magnetic order. Its competing phases and elements may have used any of our builds. Put on one zero, their energies agreed within 0.13 meV per atom in nine of ten, but about one magnetic run in fifty ended in another state."}, "notes": ["The moments are spins alone, and a site's is that within a sphere whose radius is about 0.4 of its atom's shortest bond.", "A label such as S1 counts that element's sites, in the structure's order.", "The values with spin–orbit coupling rest on a further run, with no atom moved and the spins started along c. All the others leave it out. A small change in an actinide's spin doesn't show that the coupling matters little.", "A partly filled 5f shell has several states in r²SCAN, and a calculation can end in one that is up to 0.1 eV per atom above the lowest, with another gap and another ranking of the magnetic orders.", "The moments on uranium are the spins alone, without the orbital moment, which opposes the spin and is usually as large or larger. The real moments on uranium, and their order, may be quite different, or they may vanish.", "r²SCAN puts the filled 5f levels of uranium too high and the empty ones too low, so the real gap may be much wider than r²SCAN's.", "With spin–orbit coupling a gap in r²SCAN+rVV10 is usually too narrow, so it needn't be nearer the real one than the gap without."], "caution": "Some of these results are doubtful; see the notes after them.", "structure": {"cell": {"a": 7.372, "b": 12.737, "c": 8.339, "beta": 106.98}, "sites": [["Cs", "2a", 0, 0, 0], ["Cs", "4g", 0, 0.3241, 0], ["Sr", "4h", 0, 0.1658, 0.5], ["U", "2d", 0, 0.5, 0.5], ["S", "4i", 0.2667, 0, 0.691], ["S", "8j", 0.2112, 0.3508, 0.6862]], "relaxed_in": "r²SCAN+rVV10", "starting_structure": "a calculated one from the Alexandria database"}, "values": {"magnetic_order": "ferromagnetic", "kind_of_order_is_decided_in_this_method": false, "net_moment_μB_per_formula_unit": 1.0, "magnetisation_T": 0.031, "site_moments_μB": {"U": 1.21, "S1": -0.05, "S2": -0.05}, "with_spin_orbit": {"sizes_of_spin_moments_μB": {"U": 1.1}, "net_spin_moment_μB_per_formula_unit": 0.93}, "without_it_on_the_same_k_points": {"sizes_of_spin_moments_μB": {"U": 1.21}, "net_spin_moment_μB_per_formula_unit": 1.0}, "list_of_orders": [{"order": "spins opposed in none of the U–U pairs at 7.36 Å and all at 8.34 Å", "energy_meV_per_magnetic_atom": -0.2}, {"order": "spins opposed in 2/3 of the U–U pairs at 7.36 Å and none at 8.34 Å", "energy_meV_per_magnetic_atom": -0.2}, {"order": "spins opposed in 2/3 of the U–U pairs at 7.36 Å and all at 8.34 Å", "energy_meV_per_magnetic_atom": -0.1}, {"order": "parallel spins", "energy_meV_per_magnetic_atom": 0}]}, "ground_state": {"method": "r²SCAN+rVV10", "program": "dft", "energy_above_hull_meV_per_atom": 0}, "notes_on_the_results": {"notes": ["By their coarse meshes of k-points, the list's energies can be several meV off.", "The magnetic order is undecided, since the lowest states are too close to rank with confidence. One of them has opposed spins and no net moment, and the values are for another. The spins lie 7.4 Å or more apart and hardly couple, so they would be paramagnetic at all but the lowest temperatures.", "No state is clearly lower than this one, of those found from seven collinear starts. The list's distances and energies, per U, are from rougher runs with fewer k-points, on the structure relaxed from parallel spins. With the full k-points, and relaxed only where that promised a gain, the best other state lies 0.2 meV per U lower. That is so slight that parallel spins are shown by convention. In the rougher runs, an opposed order at −0.1 meV per U has a gap in r²SCAN+rVV10 that is 0.08 eV wider than parallel spins'. The list leaves out the state without moments, which lies at +665."]}}